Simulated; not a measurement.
{"series": "Wet etching by H₃PO₄, with 3 further water molecules: Si–H, with H or SiH₃ on the centre", "what_changes": "the number of SiH₃ groups on the centre", "about": "These values are gathered from the members' own records, and the series may have further members that aren't given here. A pair of members is compared in the methods that have both. The methods disagree on it if two put it in opposite orders, each by more than any stated margin, and it's otherwise too close to tell if one is within that margin. Signs are counted likewise. A percentage is null where the mean size is within the margin. Agreement between methods doesn't show that they're right.", "quantities": [{"quantity": "the free-energy barrier at 25 °C, in kJ/mol, as the largest rise from the separate reactants, their complex or an intermediate", "methods_and_checks": ["Each cluster is a free molecule, whose name gives the bond that breaks after a dash, or as atoms 1 and 2 of its SMILES, and one step's rate isn't a film's etch rate. The functionals' values are def2-TZVPD single points by PySCF 2.15.1, in SMD water unless another continuum is named, on B3LYP-D4's structures, which a learned potential proposed, and with B3LYP-D4's vibrations. Any CCSD(T) is Psi4 1.11's DLPNO, with MP2's correction to the basis limit and ωB97M-V's solvation. The separate reactants are the cluster alone, and the etchant with its waters, each at 1 mol/L but for water, which is pure. Every method's barrier is along the path whose top is the lowest found by ωB97M-V, though it may start from a minimum beside that path, and every method's highest free energy is on that same path, which needn't be the lowest by the other methods. These calculations missed their check against measurements. ωB97M-V's barriers are 13 kJ/mol (17%) off on average for molecules in water, and order 49 of 53 clearly different pairs rightly, but its differences are about as far off as the measured ones are large. Against films' etch rates it's 27 kJ/mol (30%) off for Si, Ge and their compounds, and 44 (54%) too low for metals' oxides. It orders only 24 of 35 clear pairs of films rightly, and wrongly makes nitride faster than silica in dilute HF, and Ge slower than Si in H₂O₂."], "members": [{"member": "SiH(SiH₃)₂–H", "note": "Direct.", "ωB97M-V": 113.0, "PBE0-D3(BJ)": 103.8, "r²SCAN-D4": 99.7, "LC-ωPBE-D3(BJ)": 110.5, "CCSD(T)": 127.9, "ωB97M-V in C-PCM": 123.8}, {"member": "Si(SiH₃)₃–H", "note": "Direct.", "ωB97M-V": 117.6, "PBE0-D3(BJ)": 111.5, "r²SCAN-D4": 108.8, "LC-ωPBE-D3(BJ)": 115.0, "ωB97M-V in C-PCM": 132.9}], "agreement": {"margin": 4.0, "all methods": {"on_each_member's_sign": {"agree": 2, "disagree": 0}, "on_each_pair's_order": {"agree": 1, "disagree": 0}}, "PBE0-D3(BJ) against ωB97M-V": {"on_each_member's_sign": {"agree": 2, "disagree": 0}, "on_each_pair's_order": {"agree": 1, "disagree": 0}, "mean_difference": -7.65, "mean_absolute_difference_as_percent_of_the_mean_size": 6.6, "mean_absolute_difference_in_changes_between_members_as_percent_of_their_mean_size": 67.4}, "r²SCAN-D4 against ωB97M-V": {"on_each_member's_sign": {"agree": 2, "disagree": 0}, "on_each_pair's_order": {"agree": 1, "disagree": 0}, "mean_difference": -11.0, "mean_absolute_difference_as_percent_of_the_mean_size": 9.6, "mean_absolute_difference_in_changes_between_members_as_percent_of_their_mean_size": 97.8}, "LC-ωPBE-D3(BJ) against ωB97M-V": {"on_each_member's_sign": {"agree": 2, "disagree": 0}, "on_each_pair's_order": {"agree": 1, "disagree": 0}, "mean_difference": -2.55, "mean_absolute_difference_as_percent_of_the_mean_size": 2.2, "mean_absolute_difference_in_changes_between_members_as_percent_of_their_mean_size": 2.2}, "ωB97M-V in C-PCM against ωB97M-V": {"on_each_member's_sign": {"agree": 2, "disagree": 0}, "on_each_pair's_order": {"agree": 1, "disagree": 0}, "mean_difference": 13.1, "mean_absolute_difference_as_percent_of_the_mean_size": 11.3, "mean_absolute_difference_in_changes_between_members_as_percent_of_their_mean_size": 97.8}}}, {"quantity": "the path's highest free energy above the separate reactants at 25 °C, in kJ/mol", "methods_and_checks": ["Each cluster is a free molecule, whose name gives the bond that breaks after a dash, or as atoms 1 and 2 of its SMILES, and one step's rate isn't a film's etch rate. The functionals' values are def2-TZVPD single points by PySCF 2.15.1, in SMD water unless another continuum is named, on B3LYP-D4's structures, which a learned potential proposed, and with B3LYP-D4's vibrations. Any CCSD(T) is Psi4 1.11's DLPNO, with MP2's correction to the basis limit and ωB97M-V's solvation. The separate reactants are the cluster alone, and the etchant with its waters, each at 1 mol/L but for water, which is pure. Every method's barrier is along the path whose top is the lowest found by ωB97M-V, though it may start from a minimum beside that path, and every method's highest free energy is on that same path, which needn't be the lowest by the other methods. These calculations missed their check against measurements. ωB97M-V's barriers are 13 kJ/mol (17%) off on average for molecules in water, and order 49 of 53 clearly different pairs rightly, but its differences are about as far off as the measured ones are large. Against films' etch rates it's 27 kJ/mol (30%) off for Si, Ge and their compounds, and 44 (54%) too low for metals' oxides. It orders only 24 of 35 clear pairs of films rightly, and wrongly makes nitride faster than silica in dilute HF, and Ge slower than Si in H₂O₂."], "members": [{"member": "SiH(SiH₃)₂–H", "ωB97M-V": 113.0, "PBE0-D3(BJ)": 103.8, "r²SCAN-D4": 99.7, "LC-ωPBE-D3(BJ)": 110.5, "CCSD(T)": 127.9, "ωB97M-V in C-PCM": 123.8}, {"member": "Si(SiH₃)₃–H", "ωB97M-V": 117.6, "PBE0-D3(BJ)": 111.5, "r²SCAN-D4": 108.8, "LC-ωPBE-D3(BJ)": 115.0, "ωB97M-V in C-PCM": 132.9}], "agreement": {"margin": 4.0, "all methods": {"on_each_member's_sign": {"agree": 2, "disagree": 0}, "on_each_pair's_order": {"agree": 1, "disagree": 0}}, "PBE0-D3(BJ) against ωB97M-V": {"on_each_member's_sign": {"agree": 2, "disagree": 0}, "on_each_pair's_order": {"agree": 1, "disagree": 0}, "mean_difference": -7.65, "mean_absolute_difference_as_percent_of_the_mean_size": 6.6, "mean_absolute_difference_in_changes_between_members_as_percent_of_their_mean_size": 67.4}, "r²SCAN-D4 against ωB97M-V": {"on_each_member's_sign": {"agree": 2, "disagree": 0}, "on_each_pair's_order": {"agree": 1, "disagree": 0}, "mean_difference": -11.0, "mean_absolute_difference_as_percent_of_the_mean_size": 9.6, "mean_absolute_difference_in_changes_between_members_as_percent_of_their_mean_size": 97.8}, "LC-ωPBE-D3(BJ) against ωB97M-V": {"on_each_member's_sign": {"agree": 2, "disagree": 0}, "on_each_pair's_order": {"agree": 1, "disagree": 0}, "mean_difference": -2.55, "mean_absolute_difference_as_percent_of_the_mean_size": 2.2, "mean_absolute_difference_in_changes_between_members_as_percent_of_their_mean_size": 2.2}, "ωB97M-V in C-PCM against ωB97M-V": {"on_each_member's_sign": {"agree": 2, "disagree": 0}, "on_each_pair's_order": {"agree": 1, "disagree": 0}, "mean_difference": 13.1, "mean_absolute_difference_as_percent_of_the_mean_size": 11.3, "mean_absolute_difference_in_changes_between_members_as_percent_of_their_mean_size": 97.8}}}, {"quantity": "the free energy of the whole reaction with the neutral reagent, between separate molecules with no explicit water at 25 °C, in kJ/mol", "methods_and_checks": ["Each cluster is a free molecule, whose name gives the bond that breaks after a dash, or as atoms 1 and 2 of its SMILES, and one step's rate isn't a film's etch rate. The functionals' values are def2-TZVPD single points by PySCF 2.15.1, in SMD water unless another continuum is named, on B3LYP-D4's structures, which a learned potential proposed, and with B3LYP-D4's vibrations. Any CCSD(T) is Psi4 1.11's DLPNO, with MP2's correction to the basis limit and ωB97M-V's solvation. The separate reactants are the cluster alone, and the etchant with its waters, each at 1 mol/L but for water, which is pure.", "Against eight measured equilibria, ωB97M-V's net reactions are 28 kJ/mol (109%) too favourable for the four in which HF replaces a borate's OH, and 6 (47%) off on average for the rest."], "members": [{"member": "SiH(SiH₃)₂–H", "ωB97M-V": -39.3, "PBE0-D3(BJ)": -32.2, "r²SCAN-D4": -40.1, "LC-ωPBE-D3(BJ)": -39.2, "CCSD(T)": -38.8, "ωB97M-V in C-PCM": -44.3}, {"member": "Si(SiH₃)₃–H", "ωB97M-V": -34.2, "PBE0-D3(BJ)": -27.0, "r²SCAN-D4": -34.5, "LC-ωPBE-D3(BJ)": -34.4, "CCSD(T)": -32.8, "ωB97M-V in C-PCM": -39.3}], "agreement": {"margin": 4.0, "all methods": {"on_each_member's_sign": {"agree": 2, "disagree": 0}, "on_each_pair's_order": {"agree": 1, "disagree": 0}}, "PBE0-D3(BJ) against ωB97M-V": {"on_each_member's_sign": {"agree": 2, "disagree": 0}, "on_each_pair's_order": {"agree": 1, "disagree": 0}, "mean_difference": 7.15, "mean_absolute_difference_as_percent_of_the_mean_size": 19.5, "mean_absolute_difference_in_changes_between_members_as_percent_of_their_mean_size": 2.0}, "r²SCAN-D4 against ωB97M-V": {"on_each_member's_sign": {"agree": 2, "disagree": 0}, "on_each_pair's_order": {"agree": 1, "disagree": 0}, "mean_difference": -0.55, "mean_absolute_difference_as_percent_of_the_mean_size": 1.5, "mean_absolute_difference_in_changes_between_members_as_percent_of_their_mean_size": 9.8}, "LC-ωPBE-D3(BJ) against ωB97M-V": {"on_each_member's_sign": {"agree": 2, "disagree": 0}, "on_each_pair's_order": {"agree": 1, "disagree": 0}, "mean_difference": -0.05, "mean_absolute_difference_as_percent_of_the_mean_size": 0.4, "mean_absolute_difference_in_changes_between_members_as_percent_of_their_mean_size": 5.9}, "CCSD(T) against ωB97M-V": {"on_each_member's_sign": {"agree": 2, "disagree": 0}, "on_each_pair's_order": {"agree": 1, "disagree": 0}, "mean_difference": 0.95, "mean_absolute_difference_as_percent_of_the_mean_size": 2.6, "mean_absolute_difference_in_changes_between_members_as_percent_of_their_mean_size": 17.6}, "ωB97M-V in C-PCM against ωB97M-V": {"on_each_member's_sign": {"agree": 2, "disagree": 0}, "on_each_pair's_order": {"agree": 1, "disagree": 0}, "mean_difference": -5.05, "mean_absolute_difference_as_percent_of_the_mean_size": 13.7, "mean_absolute_difference_in_changes_between_members_as_percent_of_their_mean_size": 2.0}}}]}